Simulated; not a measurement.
{"formula": "CdSn0.1Si0.9As2", "space_group": "I-42d", "property": "random alloy", "of": {"alloy": "CdSn1-xSixAs2", "x": 0.9}, "method": {"name": "r²SCAN+rVV10 on a special quasirandom cell of 80 atoms, at 0 K and without the entropy of mixing; the gap is HSE06's without spin–orbit coupling, self-consistent on one k-point, plus what a dense mesh adds in the end members, and with degenerate band edges averaged", "program": "The DFT code, and icet 4.0 for the arrangement", "known_error": "In our tests on 14 alloys of tetrahedral semiconductors, the gap (with spin–orbit coupling, where that was calculated) was on average 0.2 eV narrower than the measured one (mostly at low temperature); and six alloys' interaction parameters lay on average 0.03 eV from those fitted to phase diagrams, usually above."}, "notes": ["In our tests two codes' mixing energies differed by up to 1.3 meV per atom, which here would be 0.06 eV in the interaction parameter.", "The cell holds only 2 Sn atoms, so it is a rough stand-in for a random alloy.", "The distances are means over each shared site's 4 nearest atoms.", "The formation energy is relative to hcp Cd, diamond Si, grey Sn and grey As."], "structure": {"cell": {"a": 5.918, "c": 11.002}, "sites": [["Cd", "4a", 0, 0, 0], [{"Sn": 0.1, "Si": 0.9}, "4b", 0, 0, 0.5], ["As", "8d", 0.2862, 0.25, 0.125]], "relaxed_in": "r²SCAN+rVV10", "starting_structure": "one between the relaxed CdSnAs2 and CdSiAs2, both begun in the structure of CdSnAs2, which is a calculated one from the Materials Project"}, "values": {"band_gap_eV": 1.35, "band_gap_with_spin_orbit_eV": 1.31, "gap_type": "direct", "valence_top_at": "Γ", "conduction_bottom_at": "Γ", "bowing_at_this_x_eV": null, "end_members_gaps_in_this_structure_eV": {"CdSnAs2": 0.27, "CdSiAs2": 1.51}, "mixing_energy_meV_per_atom": 3.7, "interaction_parameter_eV_per_shared_site": 0.165, "formation_energy_eV_per_atom": -0.184, "density_g_per_cm3": 5.16, "volume_Å3_per_atom": 24.08, "volume_above_vegards_law_percent": 0.0, "mean_nearest_neighbour_distances_Å": {"Sn–As": 2.58, "Si–As": 2.36}}, "ground_state": {"method": "r²SCAN+rVV10", "program": "dft", "energy_above_hull_meV_per_atom": 4}, "notes_on_the_results": {"notes": ["The gap with spin–orbit coupling is HSE06's, less the 0.04 eV that the coupling takes from r²SCAN+rVV10's gap in this cell.", "The bowing has no value, since CdSnAs2's gap is so narrow that its bands may be inverted. Taken as they stand, the gaps would give 0.45 eV.", "The structure is the supercell's average, in CdSnAs2's symmetry, and the atoms lie up to 0.23 Å from its sites. A learned potential took the relaxation's first steps, and DFT finished it."]}, "run_times": {"this_property": ["r²SCAN+rVV10 single point, 4 runs (8 atoms): from 13 s (36 k-points, spin-polarised) to 29 s (432 k-points) on 4 vCPUs (Intel Xeon), summing to 80 s.", "r²SCAN+rVV10 relaxation (8 atoms, 75 k-points, 5 steps): 15 s on 4 vCPUs (Intel Xeon).", "r²SCAN+rVV10 relaxation (8 atoms, 200 k-points, 3 steps): 16 s on 16 vCPUs (Intel Xeon).", "r²SCAN+rVV10 single point with band energies, 2 runs (8 atoms, 200 k-points): 14 s (bands at 112 k-points) and 22 s (bands at 301 k-points) on 16 vCPUs (Intel Xeon).", "r²SCAN+rVV10 single point with band energies, 5 runs: from 10 s (8 atoms, 200 k-points, bands at 3 k-points) to 4.7 min (80 atoms, 1 k-point, bands at 5 k-points) on 4 vCPUs (Intel Xeon), summing to 5.6 min.", "r²SCAN+rVV10 single point with density of states (8 atoms, 75 k-points, 600-point k-mesh for the density of states): 29 s on 4 vCPUs (Intel Xeon).", "r²SCAN+rVV10+SOC single point with density of states (8 atoms, 75 k-points, 600-point k-mesh for the density of states): 40 s on 16 vCPUs (AMD EPYC).", "r²SCAN+rVV10+SOC single point with band energies, 2 runs: 23 s (8 atoms, 75 k-points, bands at 9 k-points) and 2.5 min (80 atoms, 1 k-point, bands at 1 k-point) on 16 vCPUs (Intel Xeon).", "r²SCAN+rVV10+SOC single point with band energies, 2 runs (8 atoms, 10 k-points, bands at 5 k-points): 39 to 48 s each on 4 vCPUs (Intel Xeon).", "The learned potential PET-MAD, first guess at the structure, which DFT may not use (8 atoms): 15 s on 4 vCPUs (AMD EPYC).", "r²SCAN+rVV10 single point, 5 runs (8 atoms): from 10 s (200 k-points) to 16 s (80 k-points) on 4 vCPUs (AMD EPYC), summing to 63 s.", "r²SCAN+rVV10 relaxation, 2 runs (8 atoms, 75 k-points): 11 s (5 steps) and 11 s (4 steps) on 4 vCPUs (AMD EPYC).", "r²SCAN+rVV10 relaxation (80 atoms, 2×2×2 k-mesh, 4 steps): 1.7 min on 16 vCPUs (AMD EPYC).", "r²SCAN+rVV10 single point with band energies, 2 runs (8 atoms, 75 k-points): 9 s (bands at 11 k-points) and 13 s (bands at 38 k-points) on 4 vCPUs (AMD EPYC).", "The learned potential PET-MAD, relaxations of the shaken end members, with the choice of their supercell (80 atoms): 70 s on 4 vCPUs (AMD EPYC).", "HSE06 single point with band energies, 2 runs (8 atoms, 75 k-points, bands at 5 k-points): 7.5 to 10 min each on 4 vCPUs (Intel Xeon).", "HSE06 single point with band energies, 2 runs (8 atoms, 10 k-points, bands at 5 k-points): 38 to 52 s each on 16 vCPUs (Intel Xeon).", "icet and the learned potential PET-MAD, search for a special quasirandom structure, and its relaxation to start DFT from (80 atoms): 93 s on 4 vCPUs (AMD EPYC).", "HSE06 single point with unfolded bands (80 atoms, 1 k-point, bands at 1 k-point): 12 min on 32 vCPUs (AMD EPYC).", "HSE06 single point with unfolded bands (80 atoms, 1 k-point, bands at 1 k-point): 21 min on 60 vCPUs (Intel Xeon).", "Together these used 32 vCPU-hours.", "Of these, the runs added for a random alloy's supercell (methods run: r²SCAN+rVV10, a learned potential, HSE06, r²SCAN+rVV10+SOC) used 32 vCPU-hours.", "A calculation may also rest on runs that weren't added for it.", "Its runs, timed or not, include those on its pure end members."]}}